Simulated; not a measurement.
{"material": "amorphous SiO₂/largely crystalline HfO₂ with an oxide layer of 50% Ge and 50% Lu", "family": "dipole layers between amorphous silica and largely crystalline hafnia", "design": {"dopant": "Ge", "codopant": "Lu", "share": 50}, "added_cations_1e14_per_cm2": {"Ge": 3.63, "Lu": 3.63}, "method": "Learned potentials made this structure. NEP89 quenched the two films, and PET-MAD relaxed them, and then, with every mass set to 25 u, melted the middle of the stack at 5000 K, held it at 3200 K for 4.5 ps, cooled it to 1400 K in 9 ps and then to 100 K, and relaxed it. r²SCAN at 500 eV (PAW, Γ point, dipole correction) then relaxed it for up to 12 steps, towards 0.12 eV/Å. Atoms tagged 0 stayed where the potentials put them, and those tagged 2 moved as one body. The undoped stacks' and crystalline oxides' values were calculated beforehand in the DFT code, with the same PAW files. A threshold shift is the vacuum step of a blank, which is the same stack with a layer of HfO₂, less this stack's.", "check_against_measurements": "This method missed its check: for six elements, differences between mean shifts were 0.32 V off, where 0.25 was allowed and predicting no change gives 0.44. That supports a large change's direction, and not its size. The other quantities are unchecked. No measured shift was compared for Ge. No measured shift was compared for Lu.", "limits": "There is no silicon channel, gate metal or fixed charge, and the layer was put at the interface by hand. The potentials have no explicit long-range electrostatics. PET-MAD's energies favour large dipoles more than r²SCAN's do, so it probably exaggerates differences between layers. The slab's free faces can set its gap. The melt's height is fixed by an assumed volume for each oxide, which the added thickness mostly repeats.", "note": "This is one small glass. Its step scatters from glass to glass by 0.6 to 1.2 V, depending on the layer, so only the mean of many is a prediction. A state's shares are as the DFT code divides it among the atoms, and another division would give other shares.", "zero_of_the_shifts": "The blank only adds HfO₂ to HfO₂, which should shift nothing, yet its vacuum step lies 0.26 ± 0.05 V from that of the stack with no layer, for an unknown cause. So the zero of these shifts is unsure by about that much, and those from the blank were mostly more negative than the measured ones. This layer's mean shift is negative from the blank and positive from the stack with no layer, so the calculation doesn't show which way it moves a threshold.", "threshold_shift_of_all_cells_V": {"mean": -0.124, "standard_error": 0.075, "cells": 124, "mean_from_the_stack_with_no_layer": 0.142}, "r2SCAN": {"vacuum_step_hafnia_less_silica_eV": -0.266, "slab_gap_eV": 4.183, "highest_filled_state_shares": {"O": 0.94, "Si": 0.0, "Hf": 0.05, "Lu": 0.01, "Ge": 0.0}, "lowest_empty_state_shares": {"O": 0.65, "Si": 0.13, "Hf": 0.07, "Lu": 0.1, "Ge": 0.06}, "threshold_shift_V": -1.151, "largest_force_left_eV_per_angstrom": 0.106, "dopants": {"Ge": {"effective_coordination_number": 4.19, "oxygen_bond_angstrom": 1.774, "share_of_its_oxygens_on_Si": 0.35, "share_of_its_oxygens_on_Hf": 0.47}, "Lu": {"effective_coordination_number": 5.17, "oxygen_bond_angstrom": 2.196, "share_of_its_oxygens_on_Si": 0.5, "share_of_its_oxygens_on_Hf": 0.56}}, "Si_O_Si_bridges": 41, "oxygens_on_one_Si": 14, "O_O_bonds": 0}, "structure_from_the_learned_potentials": {"cell_angstrom": [10.5, 10.5, 29.0], "elements": "O O O O O O Si O O O O O Si Si O O Si O O Si O O Si Si O O O Si O Si Si O O O O O Si O O O Si O O Si Si Si O Si Si Si Si Si O O Si Si O O O O O Si O O Si O O O O O O O Hf O Hf Hf O Hf Hf Hf O Hf O O O O O O O Hf Hf O Hf Hf O O O O Hf O O O Hf O O O O Hf O O O O O Hf O O O Hf Hf Hf O Hf O O O Hf Hf O O O O O O O O O O Hf Hf O O O Hf O O Lu O Ge O O O Lu Ge Ge O O O O O Ge O O Lu O O Lu", "tags": "1101110100001111010000111111010101100110101000101111100111111001100000012111212122221221212121112122112121121112211121111222212211221222212111221111111111111111111111", "positions_angstrom": [[3.798, 4.699, 12.467], [3.326, 10.169, 13.19], [5.738, 10.232, 6.184], [4.824, 7.196, 13.699], [4.702, 2.278, 12.709], [4.942, 2.206, 9.567], [6.43, 6.566, 7.412], [1.748, 6.175, 11.575], [1.25, 0.537, 7.297], [0.655, 1.933, 5.177], [3.642, 8.702, 6.622], [6.142, 5.999, 8.934], [7.129, 4.029, 14.45], [4.812, 6.303, 9.803], [10.046, 1.38, 9.0], [5.755, 9.092, 11.996], [0.728, 7.141, 7.813], [2.304, 1.909, 9.249], [9.621, 7.134, 5.266], [8.644, 1.46, 8.151], [10.139, 5.967, 7.57], [3.02, 0.403, 5.504], [2.687, 4.883, 11.267], [9.71, 3.425, 13.788], [7.552, 7.347, 12.816], [6.23, 3.696, 11.109], [10.025, 7.708, 11.722], [0.855, 5.654, 15.13], [0.461, 9.756, 5.071], [5.928, 7.558, 12.52], [0.999, 1.764, 8.334], [3.68, 5.121, 9.999], [2.16, 6.698, 7.161], [0.902, 7.436, 9.42], [6.682, 1.029, 11.152], [4.944, 6.432, 6.698], [1.363, 0.512, 5.68], [7.612, 2.386, 9.089], [8.262, 9.739, 12.083], [7.773, 0.113, 7.925], [3.739, 1.164, 9.387], [8.379, 9.39, 5.755], [7.847, 4.888, 15.607], [7.14, 9.61, 6.812], [4.124, 10.233, 6.561], [3.674, 7.267, 7.333], [6.758, 8.428, 15.296], [10.28, 2.947, 6.161], [0.969, 7.503, 11.021], [8.878, 8.374, 12.716], [2.638, 10.215, 11.732], [5.16, 3.719, 12.333], [8.238, 3.869, 13.295], [0.056, 8.493, 7.218], [9.87, 8.713, 5.765], [6.764, 10.351, 12.233], [1.365, 0.675, 11.521], [2.021, 8.646, 11.651], [5.85, 4.622, 13.601], [10.119, 2.502, 12.532], [2.077, 2.167, 13.773], [9.252, 5.818, 6.214], [8.962, 2.128, 6.699], [5.374, 6.697, 11.25], [6.432, 2.317, 10.205], [9.746, 4.379, 5.57], [3.961, 7.389, 8.928], [6.796, 8.162, 7.475], [7.65, 5.815, 6.62], [4.055, 0.388, 8.055], [0.745, 3.134, 7.477], [3.682, 0.054, 10.561], [5.297, 6.764, 22.399], [0.047, 4.39, 19.295], [5.511, 0.366, 18.344], [8.075, 2.856, 16.74], [5.296, 2.88, 23.872], [6.918, 8.071, 19.768], [3.546, 4.176, 23.502], [1.866, 0.233, 17.662], [1.797, 2.88, 23.874], [7.048, 9.427, 23.499], [0.047, 0.397, 22.113], [7.047, 2.926, 21.917], [5.085, 9.27, 19.52], [5.299, 8.132, 23.87], [5.296, 0.072, 23.924], [2.621, 0.835, 15.964], [3.545, 2.925, 21.917], [1.411, 5.52, 18.5], [3.547, 9.426, 23.499], [10.37, 10.165, 19.17], [7.044, 4.176, 23.502], [0.025, 2.478, 19.545], [2.242, 9.187, 18.992], [6.37, 0.342, 13.751], [3.547, 0.398, 22.11], [7.349, 9.693, 18.613], [8.795, 6.762, 22.4], [0.05, 8.176, 21.913], [9.054, 8.484, 16.801], [8.698, 1.951, 20.314], [0.047, 9.424, 23.501], [1.801, 1.734, 20.341], [3.548, 5.648, 22.113], [0.391, 7.196, 18.127], [7.937, 4.106, 18.287], [1.796, 6.762, 22.397], [0.22, 10.23, 16.482], [6.748, 1.894, 18.053], [2.775, 4.234, 19.108], [8.797, 8.131, 23.871], [8.796, 0.073, 23.929], [7.041, 3.058, 19.7], [3.688, 1.125, 18.405], [1.769, 6.892, 20.293], [0.048, 2.924, 21.92], [9.026, 10.394, 17.668], [0.206, 8.267, 19.727], [3.535, 2.64, 19.775], [1.236, 4.849, 16.505], [5.298, 1.513, 22.399], [3.548, 8.175, 21.915], [1.796, 5.322, 23.925], [5.296, 5.322, 23.926], [4.152, 5.203, 14.811], [1.797, 1.512, 22.401], [8.798, 2.881, 23.874], [5.347, 4.231, 19.171], [9.405, 1.872, 17.854], [8.793, 5.322, 23.928], [7.045, 5.648, 22.112], [2.338, 6.11, 14.541], [7.05, 8.177, 21.914], [1.796, 8.13, 23.869], [7.049, 0.4, 22.112], [1.798, 0.071, 23.927], [3.564, 7.957, 19.8], [0.046, 4.176, 23.504], [5.413, 1.724, 20.232], [5.322, 6.864, 20.336], [8.818, 7.476, 20.165], [8.799, 1.513, 22.403], [0.044, 5.648, 22.114], [5.293, 0.131, 16.282], [4.152, 1.387, 14.563], [8.012, 0.598, 16.024], [10.454, 8.582, 15.638], [6.584, 2.748, 15.236], [6.624, 6.796, 18.177], [9.58, 8.858, 14.077], [1.497, 2.69, 15.805], [5.166, 5.697, 18.211], [1.306, 2.252, 12.262], [3.586, 3.46, 15.352], [0.351, 4.597, 13.977], [10.188, 6.721, 15.375], [1.679, 8.517, 15.356], [3.624, 6.591, 18.288], [6.732, 10.138, 15.354], [9.714, 2.76, 15.271], [5.201, 5.581, 16.41], [7.731, 6.907, 16.321], [1.296, 2.113, 17.882], [1.794, 3.565, 11.184], [2.871, 8.158, 13.789]]}, "structure_after_r2SCAN": {"cell_angstrom": [10.5, 10.5, 29.0], "elements": "O O O O O O Si O O O O O Si Si O O Si O O Si O O Si Si O O O Si O Si Si O O O O O Si O O O Si O O Si Si Si O Si Si Si Si Si O O Si Si O O O O O Si O O Si O O O O O O O Hf O Hf Hf O Hf Hf Hf O Hf O O O O O O O Hf Hf O Hf Hf O O O O Hf O O O Hf O O O O Hf O O O O O Hf O O O Hf Hf Hf O Hf O O O Hf Hf O O O O O O O O O O Hf Hf O O O Hf O O Lu O Ge O O O Lu Ge Ge O O O O O Ge O O Lu O O Lu", "tags": "1101110100001111010000111111010101100110101000101111100111111001100000012111212122221221212121112122112121121112211121111222212211221222212111221111111111111111111111", "positions_angstrom": [[3.898, 4.751, 12.491], [3.416, 10.176, 13.18], [5.738, 10.232, 6.184], [4.97, 7.218, 13.72], [4.778, 2.309, 12.715], [4.973, 2.198, 9.586], [6.43, 6.566, 7.412], [1.798, 6.168, 11.575], [1.25, 0.537, 7.297], [0.655, 1.933, 5.177], [3.642, 8.702, 6.622], [6.142, 5.999, 8.934], [7.251, 4.065, 14.469], [4.833, 6.328, 9.821], [10.048, 1.367, 8.989], [5.864, 9.135, 12.008], [0.728, 7.141, 7.813], [2.314, 1.908, 9.234], [9.621, 7.134, 5.266], [8.644, 1.46, 8.151], [10.139, 5.967, 7.57], [3.02, 0.403, 5.504], [2.763, 4.883, 11.31], [9.841, 3.495, 13.823], [7.652, 7.378, 12.801], [6.286, 3.721, 11.11], [10.103, 7.736, 11.726], [0.989, 5.688, 15.169], [0.461, 9.756, 5.071], [6.03, 7.599, 12.52], [0.999, 1.764, 8.334], [3.732, 5.128, 10.022], [2.16, 6.698, 7.161], [0.926, 7.435, 9.416], [6.763, 1.056, 11.174], [4.944, 6.432, 6.698], [1.363, 0.512, 5.68], [7.622, 2.394, 9.077], [8.372, 9.788, 12.13], [7.773, 0.113, 7.925], [3.758, 1.174, 9.389], [8.379, 9.39, 5.755], [7.916, 4.946, 15.639], [7.14, 9.61, 6.812], [4.124, 10.233, 6.561], [3.674, 7.267, 7.333], [6.936, 8.48, 15.319], [10.28, 2.947, 6.161], [1.036, 7.502, 11.022], [8.981, 8.409, 12.744], [2.7, 10.212, 11.741], [5.241, 3.752, 12.362], [8.376, 3.966, 13.326], [0.056, 8.493, 7.218], [9.87, 8.713, 5.765], [6.869, 10.39, 12.268], [1.425, 0.675, 11.563], [2.104, 8.64, 11.631], [5.954, 4.636, 13.626], [10.218, 2.539, 12.583], [2.167, 2.135, 13.833], [9.252, 5.818, 6.214], [8.962, 2.128, 6.699], [5.421, 6.77, 11.243], [6.464, 2.33, 10.224], [9.746, 4.379, 5.57], [3.961, 7.389, 8.928], [6.796, 8.162, 7.475], [7.65, 5.815, 6.62], [4.055, 0.388, 8.055], [0.745, 3.134, 7.477], [3.718, 0.052, 10.549], [5.499, 6.898, 22.449], [0.406, 4.468, 19.388], [5.703, 0.468, 18.402], [8.225, 2.943, 16.789], [5.498, 3.014, 23.922], [7.119, 8.175, 19.805], [3.749, 4.31, 23.552], [2.045, 0.261, 17.713], [1.999, 3.014, 23.925], [7.25, 9.561, 23.55], [0.249, 0.531, 22.164], [7.249, 3.06, 21.968], [5.294, 9.391, 19.61], [5.502, 8.266, 23.92], [5.499, 0.206, 23.974], [2.812, 0.876, 16.028], [3.747, 3.059, 21.967], [1.718, 5.602, 18.532], [3.749, 9.56, 23.55], [10.576, 10.209, 19.178], [7.247, 4.31, 23.552], [0.216, 2.562, 19.585], [2.431, 9.258, 19.069], [6.476, 0.37, 13.79], [3.749, 0.532, 22.16], [7.54, 9.806, 18.656], [8.997, 6.896, 22.45], [0.252, 8.31, 21.964], [9.231, 8.542, 16.858], [8.89, 2.06, 20.363], [0.249, 9.558, 23.551], [2.008, 1.91, 20.385], [3.75, 5.782, 22.163], [0.653, 7.252, 18.136], [8.17, 4.199, 18.341], [1.999, 6.896, 22.448], [0.397, 10.284, 16.482], [6.875, 2.047, 18.087], [3.128, 4.184, 18.679], [9.0, 8.265, 23.921], [8.999, 0.207, 23.979], [7.239, 3.175, 19.757], [3.853, 1.166, 18.492], [1.986, 6.951, 20.338], [0.25, 3.058, 21.97], [9.223, 10.473, 17.696], [0.414, 8.309, 19.743], [3.747, 2.747, 19.774], [1.365, 4.89, 16.539], [5.5, 1.647, 22.449], [3.75, 8.309, 21.965], [1.999, 5.456, 23.975], [5.499, 5.456, 23.977], [4.282, 5.22, 14.875], [1.999, 1.646, 22.452], [9.0, 3.015, 23.925], [5.578, 4.398, 19.356], [9.545, 1.949, 17.898], [8.995, 5.456, 23.978], [7.248, 5.782, 22.162], [2.48, 6.132, 14.582], [7.253, 8.311, 21.964], [1.999, 8.264, 23.919], [7.252, 0.534, 22.162], [2.0, 0.205, 23.977], [3.779, 8.089, 19.885], [0.248, 4.31, 23.554], [5.606, 1.831, 20.27], [5.528, 6.992, 20.393], [9.016, 7.562, 20.194], [9.001, 1.647, 22.453], [0.247, 5.782, 22.164], [5.466, 0.165, 16.352], [4.277, 1.389, 14.583], [8.178, 0.647, 16.055], [10.604, 8.634, 15.664], [6.746, 2.77, 15.247], [6.774, 6.9, 18.204], [9.718, 8.873, 14.092], [1.646, 2.726, 15.875], [5.331, 5.779, 18.288], [1.395, 2.244, 12.328], [3.727, 3.474, 15.336], [0.49, 4.659, 13.988], [10.325, 6.761, 15.406], [1.827, 8.538, 15.366], [3.813, 6.711, 18.382], [6.891, 10.19, 15.402], [9.86, 2.854, 15.314], [5.281, 5.571, 16.506], [7.923, 6.968, 16.362], [1.417, 2.097, 17.921], [1.921, 3.535, 11.239], [2.999, 8.159, 13.791]]}, "run_times": ["melt and quench of 2 cells with the learned potential PET-MAD, 64 runs (166 atoms): 2,081 to 5,269 s each on 4 vCPUs (AMD EPYC, Intel Xeon).", "r²SCAN relaxation, 128 runs (166 atoms): 111 to 739 s each on 16 vCPUs (AMD EPYC, Intel Xeon).", "HSE06 single point, 4 runs (166 atoms): 415 to 2,049 s each on 16 vCPUs (AMD EPYC, Intel Xeon)."]}